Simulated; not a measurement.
{"material": "amorphous Sn₆₁In₃₉ oxide", "family": "amorphous oxide semiconductors", "design": {"base": "In", "second": "Sn", "second_percent": 61, "third": null, "third_percent": 0, "fourth": null, "fourth_percent": 0}, "nominal_atomic_percent": {"In": 13.9, "O": 64.35, "Sn": 21.75}, "method": "The learned potential PET-MAD-S 1.6 cooled 6 melts of about 101 atoms (starting temperature 3400 to 3800 K) at 75 to 240 K/ps, with its pressure corrected to DFT's, to 45% of their starting temperature, and then to 300 K in a few ps. r²SCAN+rVV10 then relaxed each glass's atoms and volume at 0 K. Springs kept the hot anions from pairing. So fast a quench leaves more disorder than a real glass has, and the composition may really crystallise or unmix. VASP then calculated the cells in r²SCAN+rVV10 at one k-point, without spin. A cell counts as relaxed if no force is over 0.15 eV/Å. A learned potential proposes how the ions follow a strain or a field, and directions in which it slides are pinned. That can leave one cell's modulus a fifth too high. The moduli are Voigt's averages, an upper bound. Neighbours are counted within 1.32 times the cation's usual distance to its three nearest anions, and their means are over the cations. The mean bond length averages each kind of bond's median. The formation energy is from the elements' crystals and molecules, whose runs had their own cutoff and k-meshes, with no correction. The electrons' responses are plain r²SCAN's. ε∞ is from our DFT code, by perturbation theory on a 3×3×3 mesh, with the cells as VASP had relaxed them. The ions' part of κ is VASP's, with Born charges from a finite field at one k-point. The spectrum is VASP's, of independent electrons on a 3×3×3 mesh, with the empty bands raised by HSE06's shift. Tauc's line is fitted where α is 30,000 to 200,000 per cm, and no gap is given where it ends well below the cells' lowest transitions. The index is at 633 nm, from our DFT code's ε∞, with that spectrum's dispersion.", "check_against_measurements": {"summary": "Against measurements on dense films and bulk glasses of oxides and oxynitrides, this method's mean error, and its root-mean-square error in a change, were: density 1% low and 5% (45 cases); Young's modulus 18% low and 21% (29 cases); index 1% high and 3% (34 cases); dielectric constant κ 3% low and 37% (76 cases); Tauc gap 13% low and 23% (31 cases, and 1 with no value). Over amorphous materials of all sorts, they were 1% high and 2% for 50 bond lengths, and 1% high and 13% for 53 coordination numbers. No formation energy or thermal conductivity was compared. Those cases had ε∞ from VASP's finite field at one k-point, so the index and κ with our DFT code's ε∞ haven't been compared with measurements.", "properties": {"density": {"bar": "met", "least_change_taken_as_resolved": "12%"}, "Young's modulus": {"bar": "missed, with an error in a change of 21% (23% among films), against a bar of 11% and 64% for predicting no change", "least_change_taken_as_resolved": "26%"}, "refractive index": {"bar": "missed, with an error in a change of 4.1% among films, against a bar of 3.5% and 19% for predicting no change", "least_change_taken_as_resolved": "7%"}, "dielectric constant κ": {"bar": "missed, with an error in a change of 37% (45% among films), against a bar of 15% and 90% for predicting no change", "least_change_taken_as_resolved": "57%"}, "mean bond length": {"bar": "missed, with an error in a change of 2.7% among films, against a bar of 2% and 22% for predicting no change", "least_change_taken_as_resolved": "4%"}, "mean coordination number": {"bar": "missed, with an error in a change of 13% (15% among films), against a bar of 10% and 69% for predicting no change", "least_change_taken_as_resolved": "17%"}}}, "density_g_per_cm3": {"mean": 6.764, "standard_error": 0.03, "cells": 6}, "youngs_modulus_gpa": {"mean": 122.1, "standard_error": 6.183, "cells": 6}, "refractive_index": {"mean": 2.177, "standard_error": 0.009, "cells": 4}, "static_dielectric_constant": {"mean": 17.271, "standard_error": 1.162, "cells": 4}, "tauc_gap_ev": {"mean": 2.076, "standard_error": 0.038, "cells": 4}, "mean_coordination": {"mean": 5.829, "standard_error": 0.043, "cells": 6}, "mean_bond_length_angstrom": {"mean": 2.102, "standard_error": 0.003, "cells": 6}, "formation_energy_ev_per_atom": {"mean": -1.772, "standard_error": 0.004, "cells": 6}, "reuss_lower_bound_on_youngs_modulus_gpa": 111.211, "neighbours": {"In": {"O": {"number": 5.821, "median_distance_angstrom": 2.167}}, "O": {"In": {"number": 1.254, "median_distance_angstrom": 2.167}, "Sn": {"number": 1.974, "median_distance_angstrom": 2.061}}, "Sn": {"O": {"number": 5.833, "median_distance_angstrom": 2.061}}}, "spectrum": {"note": "Near and below the gap it includes the defect states that so fast a quench leaves.", "photon_energy_ev": [1.1, 1.6, 2.1, 2.6, 3.1, 3.6, 4.1, 4.6, 5.1], "epsilon_2": [0.0, 0.0, 0.024, 0.17, 0.418, 0.845, 1.081, 1.37, 1.543]}, "notes_on_the_results": {"remarks": ["1 of the 6 melts showed Bragg peaks at first, and ended amorphous only when cooled again, faster.", "HSE06's highest filled and lowest empty levels at Γ, which may be a defect's, lie 2.01, 1.76, 2.29, 1.86 eV apart in the cells. It puts the six levels on each side of the gap 1.10 eV further apart, on average, than r²SCAN does.", "Tauc's line is fitted to the cells' mean r²SCAN spectrum of independent electrons, raised by that much, where α is 30,000 to 200,000 cm⁻¹. α first reaches 10,000 cm⁻¹ at 2.60 eV and 100,000 cm⁻¹ at 4.15 eV.", "The cells' own indices are 2.169, 2.194, 2.156, 2.189, and those cells' mean density is 6.797 g/cm³."]}, "run_times": ["melt and quench on the learned potential PET-MAD-S 1.6 (101 atoms): 7,443 s on 16 vCPUs (AMD EPYC).", "melt and quench on the learned potential PET-MAD-S 1.6 (101 atoms): 8,531 s on 4 vCPUs (AMD EPYC).", "r²SCAN response to a field in our DFT code, 4 runs (101 atoms): 29 to 32 s each on one H100."]}